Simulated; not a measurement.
{"formula": "LiAc4CuO8", "space_group": "Cmmm", "property": "refractive index and optical absorption", "method": {"name": "r²SCAN by independent particles, moved to HSE06's gap, without excitons, local fields, phonons or spin–orbit coupling", "program": "dft"}, "notes": ["The onsets share the error of HSE06's gap. In our one test on a compound with trivalent Cu, Ag or Au, the mixed-valent AgO, HSE06's gap was a few tenths of an eV narrower than the measured one, though it often overstates other metals' gaps between d levels.", "Coordinates of k are in the reciprocal axes of the conventional cell.", "The remaining notes are on the crystal's structure and ground state.", "In our tests on oxides and fluorides of Cu or Ag that is beyond divalent, the gap in r²SCAN was typically 45 to 65% narrower than HSE06's, which may itself be too wide."], "caution": "Some of these results are doubtful; see the notes after them.", "values": {"refractive_index_at_long_wavelengths": 2.1, "electronic_permittivity": 4.43, "refractive_index_at_589_nm": 2.35, "refractive_index_at_589_nm_by_polarisation": {"along a": 2.47, "along b": 2.11, "along c": 2.46}, "birefringence_at_long_wavelengths": 0.183, "birefringence_at_589_nm": 0.367, "abbe_number": null, "onset_of_direct_absorption_at_1_per_μm_eV": 2.0, "onset_above_band_gap_eV": 0.4, "onset_of_direct_absorption_at_10_per_μm_eV": 3.21, "direct_absorption_at_589_nm_per_μm": 1.9, "efficiency_of_an_ideal_solar_cell_0.5_μm_thick_by_direct_absorption_percent": 16.9}, "structure": {"cell": {"a": 5.838, "b": 13.05, "c": 5.84}, "sites": [["Li", "2a", 0, 0, 0], ["Cu", "2c", 0.5, 0, 0.5], ["Ac", "4i", 0, 0.3536, 0], ["Ac", "4j", 0, 0.1473, 0.5], ["O", "8m", 0.25, 0.25, 0.2485], ["O", "8o", 0.2707, 0, 0.2711]], "relaxed_in": "r²SCAN", "starting_structure": "a guess, made by putting other elements into another crystal's structure, and relaxing or resizing it with learned potentials"}, "ground_state": {"method": "r²SCAN", "program": "dft", "energy_above_hull_meV_per_atom": 14, "magnetic_order": "none"}, "notes_on_the_results": {"notes": ["The shift to HSE06's gap, of 1.12 eV, is probably set by d or f levels. It would then be false for the other transitions, and this spectrum far from the real one.", "Every transition is moved up by 1.12 eV, which makes the least direct gap 1.96 eV, as in HSE06. The band gap in HSE06 is 1.60 eV, and without phonons nothing is absorbed between the two.", "The transition across r²SCAN's least direct gap, at a point near k = (0.57, 0, 0.45), is weak: its Kane energy 2|p|²/m is 0.02 eV, as a mean over polarisations (0.00 along a, 0.05 along b and 0.00 along c). The first transition at that point whose mean Kane energy is 1 eV or more lies 2.58 eV higher.", "Some polarisation reaches 1 per μm at 1.96 eV, and at 2.11 eV all of them do, a spread of 0.15 eV. By axis, it is first reached at 2.10 eV along a, 1.96 eV along b and 2.11 eV along c.", "Up to 9 eV, the mean ε₂, smoothed by 0.1 eV, has peaks of 1.7 at 3.3 eV, 2.8 at 4.7 eV, 1.7 at 5.6 eV and 2.5 at 7.1 eV.", "Light of 589 nm lies above the direct gap, so the index there is the real part of a complex one, which we haven't tested and which can change fast with the wavelength. The mean index rises by 0.0029 from 656 to 486 nm, for an Abbe number of 469.9, which doesn't count, since the crystal absorbs at or near those wavelengths.", "Sunlight (AM1.5G) offers 25.4 mA/cm² above the band gap of 1.60 eV, of which a film 500 nm thick on a mirror, with no reflection at its front, absorbs 14.3 by direct transitions. With only the radiative loss of a perfect absorber with that gap, a film's efficiency would be 16.9%. With so indirect a gap a real film also absorbs with a phonon's help, as silicon does, and could be far more efficient. That is as uncertain as the absorption near the edge.", "The shift exceeds the gap that it corrects, so the strength of the absorption near the edge is uncertain.", "Spin–orbit coupling, which is left out, narrows the least direct gap by 0.10 eV, and may move the onsets by as much.", "If this gap lies between the filled and the empty d levels of Cu, HSE06 may overstate it, since in pyrite it sets such levels over 1 eV farther apart than GW does (Zhang and Jiang, 2021, Front. Chem. 9, 747972). The onsets would then be too high, and the index too low.", "In hindsight, the test on AgO probably shows no error of HSE06's."], "on_the_method": {"known_error": "In our test on pyrite, in which so large a shift was set by d levels, this method put the edge of absorption over 1 eV too high."}}, "run_times": {"this_property": ["HSE06 single point with band energies (14 atoms, 72 k-points, bands at 8 k-points): 54 s on 32 vCPUs (Intel Xeon).", "r²SCAN single point with independent-particle optics, 2 runs (14 atoms, 144 k-points): 76 s (1 k-point for the optics, 67 empty bands) and 26 min (95 empty bands, k·p interpolation between the k-points) on 4 vCPUs (Intel Xeon).", "Together these used 2.3 vCPU-hours."]}}